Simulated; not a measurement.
{"material": "β-Al₁.₂₅Ga₀.₇₅O₃/β-Al₀.₇₅Ga₁.₂₅O₃ on β-Al₁.₂₅In₀.₂₅Ga₀.₅O₃(−201)", "family": "junctions of β-Ga₂O₃'s alloys", "design": {"substrate": "beta-Al1.25In0.25Ga0.5O3", "face": "-201", "first": "beta-Al1.25Ga0.75O3", "second": "beta-Al0.75Ga1.25O3"}, "junction": "β-Al₁.₂₅Ga₀.₇₅O₃/β-Al₀.₇₅Ga₁.₂₅O₃ on β-Al₁.₂₅In₀.₂₅Ga₀.₅O₃(−201)", "structure": "β-gallia", "substrate": "β-Al₁.₂₅In₀.₂₅Ga₀.₅O₃", "face": "(−201)", "method": {"program": "dft", "version": "0.2.0 for most permittivities and relaxations of superlattices", "settings": "PAW at 520 eV. Each layer is relaxed in r²SCAN as a strained bulk crystal. Its band edges are those of a dielectric-dependent hybrid, which is PBE0 with its share of exact exchange set once to the inverse of the layer's electronic permittivity in r²SCAN. r²SCAN adds the shifts from a finer k-mesh and from spin–orbit coupling. The potentials at the atoms of an r²SCAN superlattice line up the two layers, whose middles are held while the interfaces relax, and the barriers are the mean of its two interfaces'."}, "check_against_measurements": {"summary": "The barrier for electrons was compared with 10 measured junctions of β-(Al,Ga)₂O₃ on β-Ga₂O₃ (Bhuiyan et al., 2020, 2021 and 2023; Wakabayashi et al., 2018), each a valence offset from photoemission plus measured gaps, with up to 52% Al, which was rounded to eighths. Its mean error was 0.07 eV in a value and 0.12 eV in a change between two junctions, but nine of the ten come from one laboratory and are uncertain by 0.15 to 0.2 eV, and four are on (100), which isn't offered here since its calculated value depends by up to 0.2 eV on where the alloy's cell is cut. The barrier for holes, on which the type of alignment rests, failed its check, and the face's effect, alloys with In or more Al, other substrates and the gaps are unchecked.", "properties": {"barrier for electrons": {"bar": "met", "least_change_taken_as_resolved": "0.2 eV"}}, "failed": {"barrier for holes": "an error in a change of 0.133 eV, against a bar of 0.06 and 0.125 for predicting no change"}}, "warnings": "An alloy is one small ordered cell, the interfaces are undoped, and the atoms don't vibrate. Whether a layer could be grown, or would relax its strain, separate or take another structure, is untested.", "definitions": "The barrier for electrons is the second layer's conduction edge less the first's, and that for holes is the first's valence edge less the second's. Of the four methods, the last is the result, and the only one that the check against measurements speaks of. The substrate only sets the lattice in the plane. Strain is positive under tension, against a lattice that in an alloy is interpolated linearly between calculated ones.", "barriers_from_the_first_layer_into_the_second_eV": {"r²SCAN": {"electrons": -0.437, "holes": -0.02}, "HSE06": {"electrons": -0.405, "holes": -0.039}, "dielectric-dependent hybrid": {"electrons": -0.471, "holes": -0.159}, "that hybrid with spin–orbit coupling": {"electrons": -0.471, "holes": -0.159}}, "calculated_alignment": "straddling (type I)", "layers": [{"material": "β-Al₁.₂₅Ga₀.₇₅O₃", "is_an_ordered_model_of_an_alloy": true, "strains_along_the_cell_vectors_in_the_plane_percent": [1.79, 1.59], "principal_strains_in_the_plane_percent": [1.59, 1.79], "strain_along_the_growth_percent": -1.14, "mean_bonds_A": {"Al–O": 1.949, "Al–O in tetrahedra": 1.793, "Ga–O in tetrahedra": 1.846}, "electronic_permittivity_r2scan": 3.27, "share_of_exact_exchange": 0.306, "orbitals_of_the_edges_r2scan": {"valence": {"O 2p": 0.977, "Al 3p": 0.007, "Ga 4p": 0.007}, "conduction": {"O 2s": 0.307, "O 2p": 0.062, "Al 3s": 0.248, "Ga 4s": 0.374}}, "gap_eV": {"r²SCAN": 4.054, "HSE06": 5.174, "dielectric-dependent hybrid": 6.499, "that hybrid with spin–orbit coupling": 6.499}, "structure_before_relaxing_A": {"symbols": ["O", "O", "O", "O", "O", "O", "O", "O", "O", "O", "O", "O", "Al", "Al", "Al", "Al", "Al", "Ga", "Ga", "Ga"], "cell": [[14.651088, 0.0, 0.0], [0.0, 3.005, 0.0], [3.323272, 0.0, 4.548295]], "positions": [[3.255788, 0.0, 0.98698], [10.581332, 1.5025, 0.98698], [12.964779, 0.0, 1.000625], [5.639234, 1.5025, 1.000625], [8.147607, 0.0, 1.205298], [15.473151, 1.5025, 1.205298], [9.826753, 0.0, 3.342997], [2.501209, 1.5025, 3.342997], [5.009582, 0.0, 3.54767], [12.335126, 1.5025, 3.54767], [14.718572, 0.0, 3.561315], [7.393028, 1.5025, 3.561315], [5.00131, 0.0, 0.02729], [12.326854, 1.5025, 0.02729], [12.97305, 0.0, 4.521005], [5.647506, 1.5025, 4.521005], [14.61195, 0.0, 1.751094], [7.286406, 1.5025, 1.751094], [3.36241, 0.0, 2.797202], [10.687954, 1.5025, 2.797202]]}, "structure_after_relaxing_A": {"symbols": ["O", "O", "O", "O", "O", "O", "O", "O", "O", "O", "O", "O", "Al", "Al", "Al", "Al", "Al", "Ga", "Ga", "Ga"], "cell": [[14.651088, 0.0, 0.0], [0.0, 3.005, 0.0], [3.418424, 0.0, 4.541799]], "positions": [[3.279548, 0.0, 0.972539], [10.651944, 1.5025, 0.954398], [13.048349, 0.0, 0.949127], [5.63918, 1.5025, 0.96217], [8.23252, 0.0, 1.152765], [15.475777, 1.5025, 1.198831], [9.842225, 0.0, 3.380867], [2.518967, 1.5025, 3.361472], [5.078098, 0.0, 3.616732], [12.424855, 1.5025, 3.579033], [14.77566, 0.0, 3.525314], [7.431403, 1.5025, 3.581489], [4.964871, 0.0, 0.011618], [12.333524, 1.5025, 0.016689], [13.110524, 0.0, 4.506696], [5.735187, 1.5025, 4.559975], [14.656127, 0.0, 1.718437], [7.320654, 1.5025, 1.711906], [3.424855, 0.0, 2.833028], [10.750854, 1.5025, 2.824899]]}}, {"material": "β-Al₀.₇₅Ga₁.₂₅O₃", "is_an_ordered_model_of_an_alloy": true, "strains_along_the_cell_vectors_in_the_plane_percent": [0.83, 0.47], "principal_strains_in_the_plane_percent": [0.47, 0.83], "strain_along_the_growth_percent": -0.57, "mean_bonds_A": {"Al–O": 1.942, "Ga–O": 1.994, "Ga–O in tetrahedra": 1.846}, "electronic_permittivity_r2scan": 3.46, "share_of_exact_exchange": 0.289, "orbitals_of_the_edges_r2scan": {"valence": {"O 2p": 0.984, "Ga 3d": 0.011}, "conduction": {"O 2s": 0.307, "O 2p": 0.052, "Al 3s": 0.133, "Ga 4s": 0.497, "Ga 4p": 0.009}}, "gap_eV": {"r²SCAN": 3.598, "HSE06": 4.73, "dielectric-dependent hybrid": 5.868, "that hybrid with spin–orbit coupling": 5.869}, "structure_before_relaxing_A": {"symbols": ["O", "O", "O", "O", "O", "O", "O", "O", "O", "O", "O", "O", "Al", "Al", "Al", "Ga", "Ga", "Ga", "Ga", "Ga"], "cell": [[14.651088, 0.0, 0.0], [0.0, 3.005, 0.0], [3.372178, 0.0, 4.615012]], "positions": [[3.266401, 0.0, 1.001457], [10.591945, 1.5025, 1.001457], [12.975538, 0.0, 1.015303], [5.649994, 1.5025, 1.015303], [8.160567, 0.0, 1.222978], [15.486111, 1.5025, 1.222978], [9.8627, 0.0, 3.392033], [2.537156, 1.5025, 3.392033], [5.047729, 0.0, 3.599709], [12.373273, 1.5025, 3.599709], [14.756866, 0.0, 3.613554], [7.431322, 1.5025, 3.613554], [5.001603, 0.0, 0.02769], [12.327147, 1.5025, 0.02769], [13.021664, 0.0, 4.587321], [5.69612, 1.5025, 4.587321], [14.630779, 0.0, 1.776779], [7.305235, 1.5025, 1.776779], [3.392488, 0.0, 2.838232], [10.718032, 1.5025, 2.838232]]}, "structure_after_relaxing_A": {"symbols": ["O", "O", "O", "O", "O", "O", "O", "O", "O", "O", "O", "O", "Al", "Al", "Al", "Ga", "Ga", "Ga", "Ga", "Ga"], "cell": [[14.651088, 0.0, 0.0], [0.0, 3.005, 0.0], [3.418384, 0.0, 4.60661]], "positions": [[3.34064, -0.0, 0.992937], [10.616875, 1.5025, 0.980353], [12.943368, -0.0, 0.968355], [5.685987, 1.5025, 0.954328], [8.237081, -0.0, 1.174875], [15.485148, 1.5025, 1.215973], [9.87765, 0.0, 3.421553], [2.494566, 1.5025, 3.431705], [5.072061, -0.0, 3.581244], [12.432878, 1.5025, 3.637412], [14.758455, 0.0, 3.642355], [7.513689, 1.5025, 3.611999], [5.023138, -0.0, 0.009549], [12.284583, 1.5025, 0.016963], [13.086493, 0.0, 4.600775], [5.755224, 1.5025, 4.591375], [14.588787, 0.0, 1.77864], [7.341892, 1.5025, 1.747114], [3.386591, 0.0, 2.858223], [10.769623, 1.5025, 2.850375]]}}], "superlattice": {"thicknesses_A": {"β-Al₀.₇₅Ga₁.₂₅O₃": 13.8, "β-Al₁.₂₅Ga₀.₇₅O₃": 13.6}, "atoms_held": [1, 4, 7, 10, 13, 16, 19, 22, 25, 28, 31, 34, 37, 40, 43, 46, 49, 52, 55, 58, 61, 64, 67, 70, 73, 76, 79, 82, 85, 88, 91, 94, 97, 100, 103, 106, 109, 112, 115, 118], "structure_before_relaxing_A": {"symbols": ["O", "O", "O", "O", "O", "O", "O", "O", "O", "O", "O", "O", "O", "O", "O", "O", "O", "O", "O", "O", "O", "O", "O", "O", "O", "O", "O", "O", "O", "O", "O", "O", "O", "O", "O", "O", "Al", "Al", "Al", "Al", "Al", "Al", "Al", "Al", "Al", "Ga", "Ga", "Ga", "Ga", "Ga", "Ga", "Ga", "Ga", "Ga", "Ga", "Ga", "Ga", "Ga", "Ga", "Ga", "O", "O", "O", "O", "O", "O", "O", "O", "O", "O", "O", "O", "O", "O", "O", "O", "O", "O", "O", "O", "O", "O", "O", "O", "O", "O", "O", "O", "O", "O", "O", "O", "O", "O", "O", "O", "Al", "Al", "Al", "Al", "Al", "Al", "Al", "Al", "Al", "Al", "Al", "Al", "Al", "Al", "Al", "Ga", "Ga", "Ga", "Ga", "Ga", "Ga", "Ga", "Ga", "Ga"], "cell": [[14.651088, 0.0, 0.0], [0.0, 3.005, 0.0], [5.859336, 0.0, 27.445227]], "positions": [[3.34064, 0.0, 0.992937], [6.759024, 0.0, 5.599547], [10.177408, 0.0, 10.206157], [10.616875, 1.5025, 0.980353], [14.035259, 1.5025, 5.586963], [2.802555, 1.5025, 10.193573], [12.943368, 0.0, 0.968355], [1.710664, 0.0, 5.574965], [5.129048, 0.0, 10.181575], [5.685987, 1.5025, 0.954328], [9.104371, 1.5025, 5.560938], [12.522755, 1.5025, 10.167548], [8.237081, 0.0, 1.174875], [11.655465, 0.0, 5.781485], [15.073849, 0.0, 10.388095], [0.83406, 1.5025, 1.215973], [4.252444, 1.5025, 5.822583], [7.670828, 1.5025, 10.429193], [9.87765, 0.0, 3.421553], [13.296034, 0.0, 8.028163], [16.714418, 0.0, 12.634773], [2.494566, 1.5025, 3.431705], [5.91295, 1.5025, 8.038315], [9.331334, 1.5025, 12.644925], [5.072061, 0.0, 3.581244], [8.490445, 0.0, 8.187854], [11.908829, 0.0, 12.794464], [12.432878, 1.5025, 3.637412], [15.851262, 1.5025, 8.244022], [4.618558, 1.5025, 12.850632], [14.758455, 0.0, 3.642355], [3.525751, 0.0, 8.248965], [6.944135, 0.0, 12.855575], [7.513689, 1.5025, 3.611999], [10.932073, 1.5025, 8.218609], [14.350457, 1.5025, 12.825219], [5.023138, 0.0, 0.009549], [8.441522, 0.0, 4.616159], [11.859906, 0.0, 9.222769], [12.284583, 1.5025, 0.016963], [1.051879, 1.5025, 4.623573], [4.470263, 1.5025, 9.230183], [13.086493, 0.0, 4.600775], [16.504877, 0.0, 9.207385], [5.272173, 0.0, 13.813995], [5.755224, 1.5025, 4.591375], [9.173608, 1.5025, 9.197985], [12.591992, 1.5025, 13.804595], [14.588787, 0.0, 1.77864], [3.356083, 0.0, 6.38525], [6.774467, 0.0, 10.99186], [7.341892, 1.5025, 1.747114], [10.760276, 1.5025, 6.353724], [14.17866, 1.5025, 10.960334], [3.386591, 0.0, 2.858223], [6.804975, 0.0, 7.464833], [10.223359, 0.0, 12.071443], [10.769623, 1.5025, 2.850375], [14.188007, 1.5025, 7.456985], [2.955303, 1.5025, 12.063595], [13.5347, 0.0, 14.792369], [16.953124, 0.0, 19.334168], [5.72046, 0.0, 23.875967], [6.256008, 1.5025, 14.774228], [9.674432, 1.5025, 19.316027], [13.092856, 1.5025, 23.857826], [8.652413, 0.0, 14.768957], [12.070837, 0.0, 19.310756], [15.489261, 0.0, 23.852555], [15.894332, 1.5025, 14.782], [4.661668, 1.5025, 19.323799], [8.080092, 1.5025, 23.865598], [3.836584, 0.0, 14.972595], [7.255008, 0.0, 19.514394], [10.673432, 0.0, 24.056193], [11.079841, 1.5025, 15.018661], [14.498265, 1.5025, 19.56046], [17.916689, 1.5025, 24.102259], [5.446289, 0.0, 17.200697], [8.864713, 0.0, 21.742496], [12.283137, 0.0, 26.284295], [12.774119, 1.5025, 17.181302], [16.192543, 1.5025, 21.723101], [19.610967, 1.5025, 26.2649], [15.33325, 0.0, 17.436562], [18.751674, 0.0, 21.978361], [7.51901, 0.0, 26.52016], [8.028919, 1.5025, 17.398863], [11.447343, 1.5025, 21.940662], [14.865767, 1.5025, 26.482461], [10.379724, 0.0, 17.345144], [13.798148, 0.0, 21.886943], [17.216572, 0.0, 26.428742], [17.686555, 1.5025, 17.401319], [6.453891, 1.5025, 21.943118], [9.872315, 1.5025, 26.484917], [15.220023, 0.0, 13.831448], [3.987359, 0.0, 18.373247], [7.405783, 0.0, 22.915046], [7.937588, 1.5025, 13.836519], [11.356012, 1.5025, 18.378318], [14.774436, 1.5025, 22.920117], [8.714588, 0.0, 18.326526], [12.133012, 0.0, 22.868325], [15.551436, 0.0, 27.410124], [15.990339, 1.5025, 18.379805], [19.408763, 1.5025, 22.921604], [2.316763, 1.5025, 0.018176], [10.260191, 0.0, 15.538267], [13.678615, 0.0, 20.080066], [17.097039, 0.0, 24.621865], [17.575806, 1.5025, 15.531736], [6.343142, 1.5025, 20.073535], [9.761566, 1.5025, 24.615334], [13.680007, 0.0, 16.652858], [17.098431, 0.0, 21.194657], [5.865767, 0.0, 25.736456], [6.354918, 1.5025, 16.644729], [9.773342, 1.5025, 21.186528], [13.191766, 1.5025, 25.728327]]}, "structure_after_relaxing_A": {"symbols": ["O", "O", "O", "O", "O", "O", "O", "O", "O", "O", "O", "O", "O", "O", "O", "O", "O", "O", "O", "O", "O", "O", "O", "O", "O", "O", "O", "O", "O", "O", "O", "O", "O", "O", "O", "O", "Al", "Al", "Al", "Al", "Al", "Al", "Al", "Al", "Al", "Ga", "Ga", "Ga", "Ga", "Ga", "Ga", "Ga", "Ga", "Ga", "Ga", "Ga", "Ga", "Ga", "Ga", "Ga", "O", "O", "O", "O", "O", "O", "O", "O", "O", "O", "O", "O", "O", "O", "O", "O", "O", "O", "O", "O", "O", "O", "O", "O", "O", "O", "O", "O", "O", "O", "O", "O", "O", "O", "O", "O", "Al", "Al", "Al", "Al", "Al", "Al", "Al", "Al", "Al", "Al", "Al", "Al", "Al", "Al", "Al", "Ga", "Ga", "Ga", "Ga", "Ga", "Ga", "Ga", "Ga", "Ga"], "cell": [[14.651088, 0.0, 0.0], [0.0, 3.005, 0.0], [5.859336, 0.0, 27.445227]], "positions": [[3.292875, 0.0, 0.995271], [6.759024, 0.0, 5.599547], [10.177646, 0.0, 10.197767], [10.630869, 1.5025, 0.962424], [14.035259, 1.5025, 5.586963], [2.803388, 1.5025, 10.192188], [12.962738, 0.0, 0.957415], [1.710664, 0.0, 5.574965], [5.131018, 0.0, 10.184833], [5.663945, 1.5025, 0.976228], [9.104371, 1.5025, 5.560938], [12.517737, 1.5025, 10.165249], [8.234958, 0.0, 1.170201], [11.655465, 0.0, 5.781485], [15.073599, -0.0, 10.383989], [0.885999, 1.5025, 1.194768], [4.252444, 1.5025, 5.822583], [7.667756, 1.5025, 10.42287], [9.876997, -0.0, 3.411384], [13.296034, 0.0, 8.028163], [16.718541, -0.0, 12.630001], [2.496025, 1.5025, 3.439503], [5.91295, 1.5025, 8.038315], [9.328707, 1.5025, 12.619101], [5.069495, 0.0, 3.580452], [8.490445, 0.0, 8.187854], [11.893316, 0.0, 12.802821], [12.429659, 1.5025, 3.635546], [15.851262, 1.5025, 8.244022], [4.628974, 1.5025, 12.843949], [14.760636, -0.0, 3.628803], [3.525751, 0.0, 8.248965], [6.961375, 0.0, 12.860781], [7.512944, 1.5025, 3.611449], [10.932073, 1.5025, 8.218609], [14.34056, 1.5025, 12.810118], [4.985882, 0.0, 0.04136], [8.441522, 0.0, 4.616159], [11.857146, 0.0, 9.21735], [12.295806, 1.5025, 0.002737], [1.051879, 1.5025, 4.623573], [4.473245, 1.5025, 9.231145], [13.085308, -0.0, 4.593426], [16.504877, 0.0, 9.207385], [5.289904, 0.0, 13.801679], [5.754079, 1.5025, 4.591312], [9.173608, 1.5025, 9.197985], [12.566384, 1.5025, 13.813613], [14.622531, 0.0, 1.756312], [3.356083, 0.0, 6.38525], [6.779218, 0.0, 10.997558], [7.338675, 1.5025, 1.74647], [10.760276, 1.5025, 6.353724], [14.175115, 1.5025, 10.949223], [3.381979, 0.0, 2.861627], [6.804975, 0.0, 7.464833], [10.218276, 0.0, 12.058689], [10.771089, 1.5025, 2.840161], [14.188007, 1.5025, 7.456985], [2.962891, 1.5025, 12.058914], [13.585125, -0.0, 14.788051], [16.953124, 0.0, 19.334168], [5.720822, -0.0, 23.885108], [6.241849, 1.5025, 14.792754], [9.674432, 1.5025, 19.316027], [13.092254, 1.5025, 23.858921], [8.63123, 0.0, 14.782536], [12.070837, 0.0, 19.310756], [15.488042, -0.0, 23.849585], [15.918999, 1.5025, 14.759002], [4.661668, 1.5025, 19.323799], [8.0855, 1.5025, 23.868257], [3.840978, 0.0, 14.977104], [7.255008, 0.0, 19.514394], [10.673751, 0.0, 24.059673], [11.024798, 1.5025, 15.04002], [14.498265, 1.5025, 19.56046], [17.918021, 1.5025, 24.107349], [5.447046, 0.0, 17.210885], [8.864713, 0.0, 21.742496], [12.283154, 0.0, 26.288367], [12.771442, 1.5025, 17.171459], [16.192543, 1.5025, 21.723101], [19.616198, 1.5025, 26.293483], [15.334892, -0.0, 17.437144], [18.751674, 0.0, 21.978361], [7.537996, -0.0, 26.513744], [8.03208, 1.5025, 17.401629], [11.447343, 1.5025, 21.940662], [14.858639, 1.5025, 26.488537], [10.377113, 0.0, 17.358513], [13.798148, 0.0, 21.886943], [17.203204, 0.0, 26.425286], [17.687395, 1.5025, 17.401403], [6.453891, 1.5025, 21.943118], [9.88594, 1.5025, 26.499619], [15.260778, -0.0, 13.797435], [3.987359, 0.0, 18.373247], [7.409228, -0.0, 22.920666], [7.927431, 1.5025, 13.85162], [11.356012, 1.5025, 18.378318], [14.771734, 1.5025, 22.919243], [8.715411, 0.0, 18.334399], [12.133012, 0.0, 22.868325], [15.535214, 0.0, 27.424161], [15.991429, 1.5025, 18.379819], [19.408763, 1.5025, 22.921604], [2.343778, 1.5025, 0.011917], [10.226446, 0.0, 15.559383], [13.678615, 0.0, 20.080066], [17.092825, 0.0, 24.618372], [17.581161, 1.5025, 15.531724], [6.343142, 1.5025, 20.073535], [9.766108, 1.5025, 24.626951], [13.68425, 0.0, 16.64919], [17.098431, 0.0, 21.194657], [5.872976, 0.0, 25.75008], [6.354111, 1.5025, 16.655773], [9.773342, 1.5025, 21.186528], [13.187387, 1.5025, 25.732104]]}}, "run_times": ["r²SCAN relaxation of a strained layer in the DFT code, 2 runs (20 atoms): 29 to 35 s each on 16 vCPUs (AMD EPYC).", "r²SCAN bands and permittivity of a strained layer in the DFT code, 2 runs (20 atoms): 38 to 42 s each on 16 vCPUs (AMD EPYC).", "r²SCAN, HSE06, dielectric-dependent hybrid and spin–orbit levels of a strained layer in the DFT code, 2 runs (20 atoms): 33 to 114 s each on 16 vCPUs (AMD EPYC).", "r²SCAN relaxation of the superlattice (120 atoms): 49 s on 16 vCPUs (AMD EPYC)."]}